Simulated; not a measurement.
{"formula": "Na2Ti2Si2O9", "space_group": "Pbcn", "property": "Bader charges", "method": {"name": "r²SCAN, with Bader's analysis of the density", "program": "our DFT code", "known_error": "In our tests on over 100 crystals, our DFT code's and VASP's mean charges of an element differed by 0.01 e in the median, and by about 0.3 e at most, in perchlorates, where our DFT code's match a calculation with all the electrons."}, "notes": ["Sites are numbered by element in the order of the structure's list, and are given only where an element's atoms differ by 0.05 e or more.", "A Bader charge is not an oxidation state: in a salt it's usually smaller, and in an alloy it also counts how the atoms share the space.", "Our own script averages the atoms' charges, and gives any maximum of the density on a bond between two like atoms of a non-metal or metalloid to those atoms.", "The remaining notes are on the crystal's structure and ground state.", "In a wide-gap oxide of Ti, V, Nb, Ta, Mo or W, the gap in r²SCAN is typically 0 to 15% below the measured edge of absorption, by our tests."], "values": {"mean_charges_e": {"Na": 0.89, "Ti": 2.36, "Si": 3.33, "O": -1.46}, "charges_of_unlike_sites_e": {"O1": -1.21, "O2": -1.54, "O3": -1.56, "O4": -1.18, "O5": -1.7}, "mean_basin_volumes_Å3": {"Na": 7.8, "Ti": 7.0, "Si": 2.8, "O": 14.4}}, "structure": {"cell": {"a": 8.691, "b": 5.229, "c": 14.486}, "sites": [["Na", "8d", 0.062, 0.1416, 0.1538], ["Ti", "8d", 0.1515, 0.3686, 0.8304], ["Si", "8d", 0.1579, 0.298, 0.527], ["O", "4c", 0, 0.505, 0.25], ["O", "8d", 0.0079, 0.2562, 0.927], ["O", "8d", 0.1659, 0.2984, 0.4157], ["O", "8d", 0.1817, 0.0575, 0.7764], ["O", "8d", 0.2343, 0.437, 0.0676]], "relaxed_in": "r²SCAN", "starting_structure": "a measured one from the Crystallography Open Database"}, "ground_state": {"method": "r²SCAN", "program": "our DFT code", "energy_above_hull_meV_per_atom": 0, "magnetic_order": "none"}, "run_times": {"this_property": ["Our DFT code, r²SCAN single point with Bader charges (60 atoms, 60 k-points): 28 s on 16 vCPUs (AMD EPYC)."]}}